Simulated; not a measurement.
{"formula": "Cr2HfS4", "space_group": "C2/m", "property": "magnetocrystalline anisotropy and orbital moments", "method": {"name": "r²SCAN with spin–orbit coupling, in the projected form, by second variation, summed by tetrahedra", "program": "dft", "known_error": "On 20 ferromagnetic metals in our tests, given their measured structures and orders, it had the measured easy direction for 16 and the anisotropy constant within a factor of two for 10, but another order can reverse its sign. r²SCAN has no unique form for spins that can tilt. On 60 random magnets with small cells, in the DFT code but with smearing, older PAW data and coarser k-meshes, the spin–orbit part in its multicollinear form, which we trust less, differed from the projected form's by a median of 21%, and had the other sign for 6. In the projected form, second variation came within 10% of self-consistent runs for 56 of the 58 of those that had both."}, "notes": ["The anisotropy field is 2K/M, the magnetic hardness is √(K/μ₀M²), and the bound on the energy product is for a coercivity as large as that field.", "With so heavy an element, second variation can be a third off a self-consistent result.", "The anisotropy is for 0 K, and includes the dipolar energy. We haven't tested the orbital moments against measurements.", "An element's sites are numbered as they come in the structure.", "The remaining notes are on the crystal's structure and ground state.", "Without a U, r²SCAN can turn an insulating sulfide or selenide with moments into a metal, as r²SCAN did GaV₄S₈ in our tests, though most such metals had no gap in HSE06 either.", "r²SCAN can give a metal moments that are too large, or that the real one lacks, and can choose the wrong order.", "r²SCAN puts the magnetic metals Cr, Fe and Co too low in energy beside many of their compounds, so this crystal's energy above the hull may be too high."], "values": {"anisotropy_constant_MJ_per_m3": 0.22, "anisotropy_energy_meV_per_magnetic_atom": 0.087, "easy_axis": "[0.90 0 1]", "hard_axis": "[−0.04 0 1]", "direction_is_clear_of_the_k_point_error": true, "anisotropy_field_T": 0.82, "magnetic_hardness_parameter": 0.79, "bound_on_the_energy_product_kJ_per_m3": 87, "spin_magnetisation_T": 0.66, "orbital_moments_μB": {"spins along [0.90 0 1]": {"Cr": -0.017, "Hf": -0.054}, "spins along b": {"Cr": -0.012, "Hf": -0.026}}}, "structure": {"cell": {"a": 13.246, "b": 3.529, "c": 6.223, "beta": 117.54}, "sites": [["Cr", "4i", 0.2631, 0, 0.2794], ["Hf", "2a", 0, 0, 0], ["S", "4i", 0.1292, 0, 0.4519], ["S", "4i", 0.3645, 0, 0.0255]], "relaxed_in": "r²SCAN", "starting_structure": "a guess, made by putting other elements into another crystal's structure, and relaxing or resizing it with learned potentials"}, "ground_state": {"method": "r²SCAN", "program": "dft", "energy_above_hull_meV_per_atom": 63, "magnetic_order": "ferromagnetic"}, "notes_on_the_results": {"notes": ["Spin–orbit coupling is added to the collinear state by second variation. In r²SCAN the spin moments within atomic spheres are Cr 3.13, Hf 0.17, S1 −0.07, S2 −0.03 μB.", "The easiest direction is [0.90 0 1]. Spins along b cost 0.087 meV per magnetic atom more, and along [−0.04 0 1], the hardest, 0.230. The barrier between the first two is K = 0.216 MJ/m³, to within about 0.020 from the k-points and how they are summed.", "In meV per magnetic atom, the energy along b less that along [0.90 0 1] is made of +0.152 from spin–orbit coupling in second variation with smearing, −0.016 from removing the smearing and −0.049 from the dipolar fields between the atoms (without a sample's shape). Half the change in each element's spin–orbit energy is Cr +0.085, Hf +0.091, S −0.013. That splits what two elements cause together equally between them, and would add up to the first part if second order were exact.", "Orbital moments are means over a site's atoms, projected on orthogonalised (Löwdin) atomic orbitals, in second variation, and positive where parallel to the atom's spin.", "The dipolar part is summed over the spin density of the run without spin–orbit coupling. It leaves out each atom's field on itself, taking an atom to be all the points that lie nearest to it.", "In its projected form, r²SCAN sees the spin density only along the direction that is being tested, so a tilt of the spins away from that direction has no exchange field.", "The finest k-mesh has 3,072 points. The directions' energies are summed on it by tetrahedra, which have no smearing but converge more slowly with the k-mesh. The density, the spin and orbital moments and the elements' shares have a Gaussian smearing of 0.1 eV. The PAW data and the cutoff, of 528 eV, are the defaults of the DFT code."]}, "run_times": {"this_property": ["r²SCAN single point (7 atoms, 384 k-points, spin-polarised): 33 s on 4 vCPUs (Intel Xeon).", "NumPy and SciPy, dipolar sum over the spin density: 4 s on 4 vCPUs (Intel Xeon).", "r²SCAN single point with force-theorem magnetic anisotropy, continued from the converged state, 2 runs (7 atoms, 384 k-points, spin-polarised): 64 s and 6.5 min (3,072-point k-mesh for the non-self-consistent bands) on 4 vCPUs (Intel Xeon).", "Together these used 33 vCPU-minutes."]}}